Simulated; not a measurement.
{"series": "HF*, on the clean faces of conductors", "what_changes": "the face", "about": "These values are gathered from the members' own records, and the series may have further members that aren't given here. A pair of members is compared in the methods that have both. The methods disagree on it if two put it in opposite orders, each by more than any stated margin, and it's otherwise too close to tell if one is within that margin. Signs are counted likewise. A percentage is null where the mean size is within the margin. Agreement between methods doesn't show that they're right.", "quantities": [{"quantity": "the energy of HF(g) → HF*, in eV", "methods_and_checks": ["Plane-wave PAW DFT. rev-vdW-DF2 made the structures and vibrations, from starts that learned potentials proposed, and r²SCAN+rVV10, optB88-vdW and RPBE are single points on those structures. optB88-vdW is close kin to rev-vdW-DF2, so their agreement shows little, and RPBE has no dispersion, so it binds large fragments too weakly. A star marks what is adsorbed. Each fragment is alone in its cell on a clean face, where a film that grows is crowded and rough. Energies are electronic, with no zero-point energy unless they say so. Against 9 binding energies of H, O and small molecules on Ru, Rh and Ir, derived from measurements, the mean absolute error was 0.33 eV (29% of the mean size) in rev-vdW-DF2, 0.49 (43%) in r²SCAN+rVV10, 0.33 (29%) in optB88-vdW and 0.29 (25%) in RPBE. In rev-vdW-DF2, all of them were too strong. RPBE's error is mostly that of NH₃ and two alkanes, which it binds too weakly or not at all. In rev-vdW-DF2, 7 differences between them of over 0.2 eV (0.61 on average) were 25% off, and 100% had the right sign. So rev-vdW-DF2 missed our pass mark (0.2 eV and 25%, with differences under 50% off and 85% right in sign). Trends between faces are barely tested. No measured case had a halogen, a precursor or a large ligand, or was on Mo or a compound."], "members": [{"member": "Al₃Ta(110)", "rev-vdW-DF2": -0.3, "r²SCAN+rVV10": -0.31, "optB88-vdW": -0.31, "RPBE": -0.17}, {"member": "Al₃Ti(110)", "rev-vdW-DF2": -0.26, "r²SCAN+rVV10": -0.27, "optB88-vdW": -0.27, "RPBE": -0.14}, {"member": "C49-TiSi₂(021)", "rev-vdW-DF2": -0.25, "r²SCAN+rVV10": -0.26, "optB88-vdW": -0.27, "RPBE": -0.08}, {"member": "C54-TiSi₂(111)", "rev-vdW-DF2": -0.21, "r²SCAN+rVV10": -0.23, "optB88-vdW": -0.22, "RPBE": -0.05}, {"member": "C54-TiSi₂(131)", "rev-vdW-DF2": -0.81, "r²SCAN+rVV10": -0.9, "optB88-vdW": -0.82, "RPBE": -0.5}, {"member": "Co(0001)", "rev-vdW-DF2": -0.17, "r²SCAN+rVV10": -0.21, "optB88-vdW": -0.19, "RPBE": -0.05}, {"member": "CoAl(110)", "rev-vdW-DF2": -0.25, "r²SCAN+rVV10": -0.25, "optB88-vdW": -0.26, "RPBE": -0.11}, {"member": "CoSi(100)", "rev-vdW-DF2": -0.27, "r²SCAN+rVV10": -0.4, "optB88-vdW": -0.28, "RPBE": -0.03}, {"member": "CoSi₂(110)", "rev-vdW-DF2": -0.22, "r²SCAN+rVV10": -0.29, "optB88-vdW": -0.23, "RPBE": -0.05}, {"member": "CoSi₂(111)", "rev-vdW-DF2": -0.23, "r²SCAN+rVV10": -0.23, "optB88-vdW": -0.25, "RPBE": -0.09}, {"member": "CsCl-type RuSi(110)", "rev-vdW-DF2": -0.18, "r²SCAN+rVV10": -0.21, "optB88-vdW": -0.2, "RPBE": -0.05}, {"member": "Cu(111)", "rev-vdW-DF2": -0.15, "r²SCAN+rVV10": -0.2, "optB88-vdW": -0.17, "RPBE": -0.02}, {"member": "D0₂₃-ZrAl₃(110)", "note": "In DFT 1 of its 5 starts didn't stay whole, and the lowest of those became F* + H*, so this minimum may be a high and short-lived one, whose energy is no guide to how strongly the face binds it.", "rev-vdW-DF2": -0.29, "r²SCAN+rVV10": -0.31, "optB88-vdW": -0.29, "RPBE": -0.08}, {"member": "HfSi(210)", "rev-vdW-DF2": -0.64, "r²SCAN+rVV10": -0.75, "optB88-vdW": -0.65, "RPBE": -0.36}, {"member": "Ir(100)", "rev-vdW-DF2": -0.18, "r²SCAN+rVV10": -0.25, "optB88-vdW": -0.2, "RPBE": -0.04}, {"member": "Ir(111)", "rev-vdW-DF2": -0.17, "r²SCAN+rVV10": -0.22, "optB88-vdW": -0.19, "RPBE": -0.03}, {"member": "Ir(211)", "rev-vdW-DF2": -0.28, "r²SCAN+rVV10": -0.39, "optB88-vdW": -0.29, "RPBE": -0.02}, {"member": "IrAl(110)", "rev-vdW-DF2": -0.27, "r²SCAN+rVV10": -0.31, "optB88-vdW": -0.29, "RPBE": 0.0}, {"member": "IrSi(011)", "rev-vdW-DF2": -0.32, "r²SCAN+rVV10": -0.39, "optB88-vdW": -0.33, "RPBE": -0.13}, {"member": "MnP-type RhSi(011)", "rev-vdW-DF2": -0.31, "r²SCAN+rVV10": -0.35, "optB88-vdW": -0.33, "RPBE": -0.12}, {"member": "Mo(110)", "rev-vdW-DF2": -0.32, "r²SCAN+rVV10": -0.41, "optB88-vdW": -0.32, "RPBE": -0.05}, {"member": "Mo(111)", "rev-vdW-DF2": -0.53, "r²SCAN+rVV10": -0.64, "optB88-vdW": -0.52, "RPBE": -0.26}, {"member": "Mo(321)", "rev-vdW-DF2": -0.55, "r²SCAN+rVV10": -0.67, "optB88-vdW": -0.55, "RPBE": -0.27}, {"member": "Mo₃Si(110)", "rev-vdW-DF2": -0.25, "r²SCAN+rVV10": -0.31, "optB88-vdW": -0.26, "RPBE": -0.01}, {"member": "Mo₅Si₃(110)", "rev-vdW-DF2": -0.21, "r²SCAN+rVV10": -0.22, "optB88-vdW": -0.23, "RPBE": -0.06}, {"member": "NbSi₂(10-12)", "rev-vdW-DF2": -0.21, "r²SCAN+rVV10": -0.24, "optB88-vdW": -0.23, "RPBE": -0.06}, {"member": "NiAl(110)", "rev-vdW-DF2": -0.23, "r²SCAN+rVV10": -0.27, "optB88-vdW": -0.24, "RPBE": -0.01}, {"member": "NiSi(010)", "rev-vdW-DF2": -0.21, "r²SCAN+rVV10": -0.28, "optB88-vdW": -0.23, "RPBE": 0.0}, {"member": "NiSi(111)", "rev-vdW-DF2": -0.24, "r²SCAN+rVV10": -0.27, "optB88-vdW": -0.26, "RPBE": -0.06}, {"member": "NiSi₂(111)", "rev-vdW-DF2": -0.19, "r²SCAN+rVV10": -0.2, "optB88-vdW": -0.21, "RPBE": -0.06}, {"member": "Ni₂Al₃(10-11)", "rev-vdW-DF2": -0.38, "r²SCAN+rVV10": -0.45, "optB88-vdW": -0.37, "RPBE": -0.14}, {"member": "Pt(111)", "rev-vdW-DF2": -0.17, "r²SCAN+rVV10": -0.24, "optB88-vdW": -0.19, "RPBE": -0.03}, {"member": "PtSi(011)", "rev-vdW-DF2": -0.23, "r²SCAN+rVV10": -0.26, "optB88-vdW": -0.26, "RPBE": -0.05}, {"member": "Rh(100)", "rev-vdW-DF2": -0.21, "r²SCAN+rVV10": -0.3, "optB88-vdW": -0.23, "RPBE": -0.03}, {"member": "Rh(111)", "rev-vdW-DF2": -0.19, "r²SCAN+rVV10": -0.25, "optB88-vdW": -0.21, "RPBE": -0.05}, {"member": "Rh(211)", "rev-vdW-DF2": -0.34, "r²SCAN+rVV10": -0.45, "optB88-vdW": -0.35, "RPBE": -0.09}, {"member": "RhAl(110)", "rev-vdW-DF2": -0.24, "r²SCAN+rVV10": -0.26, "optB88-vdW": -0.26, "RPBE": -0.1}, {"member": "Ru(0001)", "rev-vdW-DF2": -0.22, "r²SCAN+rVV10": -0.33, "optB88-vdW": -0.23, "RPBE": 0.04}, {"member": "RuAl(100)", "note": "In DFT 3 of its 4 starts didn't stay whole, and the lowest of those became F* + H*, so this minimum may be a high and short-lived one, whose energy is no guide to how strongly the face binds it.", "rev-vdW-DF2": -0.32, "r²SCAN+rVV10": -0.34, "optB88-vdW": -0.32, "RPBE": -0.16}, {"member": "RuAl(110)", "rev-vdW-DF2": -0.26, "r²SCAN+rVV10": -0.34, "optB88-vdW": -0.28, "RPBE": -0.05}, {"member": "TaSi₂(10-12)", "rev-vdW-DF2": -0.22, "r²SCAN+rVV10": -0.23, "optB88-vdW": -0.24, "RPBE": -0.07}, {"member": "Ti₅Si₃(0001)", "note": "It has no spin in r²SCAN+rVV10, which would make the slab a stronger magnet. Its energy includes rev-vdW-DF2's change with spin less the clean slab's, of -0.01 eV. It had the program's warning on its electronic state: unconfirmed state.", "rev-vdW-DF2": -0.55, "r²SCAN+rVV10": -0.64, "optB88-vdW": -0.55, "RPBE": -0.26}, {"member": "W(110)", "rev-vdW-DF2": -0.31, "r²SCAN+rVV10": -0.41, "optB88-vdW": -0.31, "RPBE": -0.04}, {"member": "ZrSi₂(021)", "rev-vdW-DF2": -0.44, "r²SCAN+rVV10": -0.5, "optB88-vdW": -0.46, "RPBE": -0.14}, {"member": "hexagonal MoSi₂(10-11)", "rev-vdW-DF2": -0.24, "r²SCAN+rVV10": -0.26, "optB88-vdW": -0.26, "RPBE": -0.07}, {"member": "tetragonal MoSi₂(110)", "rev-vdW-DF2": -0.36, "r²SCAN+rVV10": -0.46, "optB88-vdW": -0.37, "RPBE": -0.08}, {"member": "tetragonal MoSi₂(112)", "rev-vdW-DF2": -0.26, "r²SCAN+rVV10": -0.3, "optB88-vdW": -0.28, "RPBE": -0.09}, {"member": "tetragonal WSi₂(112)", "rev-vdW-DF2": -0.26, "r²SCAN+rVV10": -0.3, "optB88-vdW": -0.27, "RPBE": -0.08}, {"member": "β-Mo₂N(001)", "rev-vdW-DF2": -0.49, "r²SCAN+rVV10": -0.6, "optB88-vdW": -0.5, "RPBE": -0.15}, {"member": "γ-TiAl(110)", "note": "In DFT 2 of its 3 starts didn't stay whole, and the lowest of those became F* + H*, so this minimum may be a high and short-lived one, whose energy is no guide to how strongly the face binds it.", "rev-vdW-DF2": -0.26, "r²SCAN+rVV10": -0.28, "optB88-vdW": -0.27, "RPBE": -0.14}, {"member": "δ-Ni₂Si(100)", "rev-vdW-DF2": -0.29, "r²SCAN+rVV10": -0.4, "optB88-vdW": -0.3, "RPBE": -0.06}, {"member": "η₂-CuAl(001)", "rev-vdW-DF2": -0.42, "r²SCAN+rVV10": -0.51, "optB88-vdW": -0.42, "RPBE": -0.16}, {"member": "θ-CuAl₂(001)", "note": "In DFT 3 of its 4 starts didn't stay whole, and the lowest of those became F* + H*, so this minimum may be a high and short-lived one, whose energy is no guide to how strongly the face binds it.", "rev-vdW-DF2": -0.2, "r²SCAN+rVV10": -0.25, "optB88-vdW": -0.2, "RPBE": 0.0}, {"member": "θ-CuAl₂(101)", "rev-vdW-DF2": -0.26, "r²SCAN+rVV10": -0.27, "optB88-vdW": -0.27, "RPBE": -0.06}], "agreement": {"margin": 0.05, "all methods but RPBE": {"on_each_member's_sign": {"agree": 54, "disagree": 0}, "on_each_pair's_order": {"agree": 744, "disagree": 0, "too_close_to_tell": 687}}, "all methods": {"on_each_member's_sign": {"agree": 32, "disagree": 0, "too_close_to_tell": 22}, "on_each_pair's_order": {"agree": 501, "disagree": 77, "too_close_to_tell": 853}}, "r²SCAN+rVV10 against rev-vdW-DF2": {"on_each_member's_sign": {"agree": 54, "disagree": 0}, "on_each_pair's_order": {"agree": 779, "disagree": 0, "too_close_to_tell": 652}, "mean_difference": -0.0565, "mean_absolute_difference_as_percent_of_the_mean_size": 19.3, "mean_absolute_difference_in_changes_between_members_as_percent_of_their_mean_size": 34.5}, "optB88-vdW against rev-vdW-DF2": {"on_each_member's_sign": {"agree": 54, "disagree": 0}, "on_each_pair's_order": {"agree": 824, "disagree": 0, "too_close_to_tell": 607}, "mean_difference": -0.0124, "mean_absolute_difference_as_percent_of_the_mean_size": 4.5, "mean_absolute_difference_in_changes_between_members_as_percent_of_their_mean_size": 7.3}, "RPBE against rev-vdW-DF2": {"on_each_member's_sign": {"agree": 32, "disagree": 0, "too_close_to_tell": 22}, "on_each_pair's_order": {"agree": 560, "disagree": 12, "too_close_to_tell": 859}, "mean_difference": 0.2, "mean_absolute_difference_as_percent_of_the_mean_size": 68.3, "mean_absolute_difference_in_changes_between_members_as_percent_of_their_mean_size": 54.5}}}]}